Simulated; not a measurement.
{"formula": "Pd3PtZn", "space_group": "C2/c", "property": "plasma frequency and Fermi velocity", "method": {"name": "r²SCAN", "program": "The DFT code and BoltzTraP2 26.3.1", "known_error": "In our tests on 28 metals, its plasma frequencies missed the measured ones by 13% in the median and were mostly too high, most of all in the magnets Fe and FeSn, at 1.7 and 2.6 times the measured."}, "notes": ["The sums over the Fermi surface are at 300 K, without spin–orbit coupling. The plasma frequency is Drude's, unscreened. All electrons are taken to have one mean free path λ, which isn't calculated. Correlations that make electrons heavier are left out."], "caution": "Some of these results are doubtful; see the notes after them.", "values": {"plasma_frequency_eV": 3.16, "rms_fermi_velocity_1e5_m_per_s": 2.11, "resistivity_times_mean_free_path_1e-16_ohm_m2": 13.2, "lowest_plasma_frequency_eV": 2.6, "highest_plasma_frequency_eV": 3.72, "resistivity_times_mean_free_path_along_best_axis_1e-16_ohm_m2": 10.1, "resistivity_times_mean_free_path_along_worst_axis_1e-16_ohm_m2": 18.0}, "structure": {"cell": {"a": 4.726, "b": 13.813, "c": 4.747, "beta": 108.65}, "sites": [["Pd", "4e", 0, 0.0512, 0.25], ["Pd", "4e", 0, 0.2485, 0.25], ["Pd", "4e", 0, 0.4477, 0.25], ["Pt", "4e", 0, 0.8487, 0.25], ["Zn", "4e", 0, 0.6489, 0.25]], "relaxed_in": "r²SCAN", "starting_structure": "a calculated one from the Alexandria database"}, "ground_state": {"method": "r²SCAN", "program": "dft", "energy_above_hull_meV_per_atom": 21, "magnetic_order": "none", "kind_of_order_is_decided_in_this_method": false}, "notes_on_the_results": {"notes": ["The plasma frequency is 3.72 eV at 9° from the normal to the ab plane, 3.07 at 9° from a and 2.60 along b, with a root mean square of 3.16. On their own k-mesh, these sums have 1.26 states per eV and atom at the Fermi level.", "The resistivity times λ is 10.1 × 10⁻¹⁶ Ω m² at 17° from the normal to the ab plane, 13.8 at 17° from a and 18.0 along b, with a harmonic mean of 13.2.", "A check of the slopes at some points suggests that the interpolation makes the plasma frequency about 5% too low."]}, "run_times": {"this_property": ["r²SCAN single point with band energies, 22 runs (10 atoms, 336 k-points): from 11 s (bands at 154 k-points) to 27 s (bands at 766 k-points) on 16 vCPUs (AMD EPYC), summing to 8.1 min.", "BoltzTraP2, band interpolation and Boltzmann transport, 4 runs (10 atoms, 9 bands): from 9 s (154 irreducible k-points) to 89 s (3,064 irreducible k-points) on 4 vCPUs (AMD EPYC), summing to 2.1 min.", "BoltzTraP2, band interpolation and Boltzmann transport (10 atoms, 9 bands, 9,192 irreducible k-points): 4.5 min on 32 vCPUs (AMD EPYC).", "Together these used 4.7 vCPU-hours."]}}